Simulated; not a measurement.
{"formula": "AuAsAt", "space_group": "P-1", "property": "Mössbauer parameters", "of": {"nucleus": "197Au"}, "method": {"name": "r²SCAN+rVV10", "program": "dft", "known_error": "Those of linear gold(I) were 11 to 38% too small, and those of square-planar gold(III) up to 1.9 mm/s off, most of all where the measured one is near zero."}, "notes": ["Spin–orbit coupling is left out, which can move the gradients at and beside Au and At. In our tests it moved some heavy elements' by next to nothing, and Bi's in Bi₂Se₃ by over half.", "The remaining notes are on the crystal's structure and ground state.", "Nearly all the compounds of At from which the hull is built are copies of like elements' compounds, so a missing competing phase is likelier than usual.", "Spin–orbit coupling, left out unless a result names it, is strong in At. In our r²SCAN tests it raised four astatides' formation energies by 0.2 eV per At atom, lowered KAtF₄'s by as much, and narrowed the astatides' gaps by up to 0.9 eV.", "With spin–orbit coupling a gap in r²SCAN+rVV10 is usually too narrow, so it needn't be nearer the real one than the gap without."], "caution": "The crystal's structure or ground state is in some doubt; see the notes after the results.", "structure": {"cell": {"a": 4.24, "b": 4.671, "c": 9.948, "alpha": 79.8, "beta": 80.67, "gamma": 76.9}, "sites": [["Au", "2i", 0.1168, 0.3145, 0.3259], ["As", "2i", 0.2613, 0.6638, 0.4549], ["At", "2i", 0.2891, 0.813, 0.848]], "relaxed_in": "r²SCAN+rVV10", "starting_structure": "a guess, made by putting other elements into another crystal's structure, with its cell estimated from like compounds, by learned potentials and a fit to DFT's volumes"}, "values": {"sites": {"Au": {"isomer_shift_mm_per_s": null, "quadrupole_splitting_mm_per_s": 1.94, "Vzz_1e21_V_per_m2": 17.1, "asymmetry": 0.68, "Vzz_axis": "at 67° to its shortest bond (to As)"}}}, "ground_state": {"method": "r²SCAN+rVV10", "program": "dft", "energy_above_hull_meV_per_atom": 42, "magnetic_order": "none"}, "notes_on_the_results": {"notes": ["The parameters are for atoms at rest. Velocities are for the γ ray of 77.3 keV. The splitting has the sign of eQVzz, for the ground level's tabulated quadrupole moment Q of +547 mb (Stone, IAEA, INDC(NDS)-0833, 2021).", "At Au the isomer shift comes out as +1.56 mm/s.", "By Löwdin's projections in the DFT code, Au's d orbitals hold 9.59 electrons, and dxy + dx²−y² − (dxz + dyz)/2 − dz² is −0.16, with z along the axis of Vzz. These counts move charge from anions to cations, so they compare only between sites with like neighbours, and to about 0.03 electron. A positive imbalance makes Vzz more positive, but uneven p orbitals, which aren't counted, often outweigh it.", "The isomer shift is against a source in Pt, from the density at the nucleus by a straight line that is fitted to the measured shifts of 12 sites. It misses those by nearly a fifth of their range, so the shift isn't given as a value.", "The remaining notes are on the crystal's structure and ground state.", "At its size, the gap in r²SCAN+rVV10 is typically 20 to 40% too narrow, by our tests, and can be under half the real one."]}, "run_times": {"this_property": ["r²SCAN+rVV10 single point with electric field gradients (6 atoms, 224 k-points): 16 s on 4 vCPUs (Intel Xeon).", "r²SCAN+rVV10 single point (6 atoms, 224 k-points): 13 s on 16 vCPUs (Intel Xeon).", "Together these used 4.5 vCPU-minutes."]}}